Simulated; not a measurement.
{"series": "N2* → 2 N* on Mo(110)", "what_changes": "the layer that covers the face", "about": "These values are gathered from the members' own records, and the series may have further members that aren't given here. A pair of members is compared in the methods that have both. The methods disagree on it if two put it in opposite orders, each by more than any stated margin, and it's otherwise too close to tell if one is within that margin. Signs are counted likewise. A percentage is null where the mean size is within the margin. Agreement between methods doesn't show that they're right.", "quantities": [{"quantity": "the top above the free molecule, in eV", "methods_and_checks": ["Plane-wave PAW DFT. rev-vdW-DF2 made the structures and vibrations, from starts that learned potentials proposed, and r²SCAN+rVV10, optB88-vdW and RPBE are single points on those structures. optB88-vdW is close kin to rev-vdW-DF2, so their agreement shows little. RPBE has no dispersion, so it binds large fragments too weakly, to the slab and to each other. A star marks what is adsorbed. Energies are electronic, with no zero-point energy unless they say so. PET-MAD ran with D3 dispersion. A covered cell keeps its whole layer, and no barrier to getting through that is counted. Against 15 barriers of small molecules on Ru, Rh, Ir and NiAl, derived from measurements (three are those of functionals that match molecular beams, one of them RPBE), the mean absolute error was 0.41 eV (46% of the mean size) in rev-vdW-DF2, 0.50 (55%) in r²SCAN+rVV10, 0.35 (39%) in optB88-vdW and 0.16 (18%) in RPBE. On average rev-vdW-DF2 put the 7 from the gas 0.56 eV (77%) too low, the 5 splittings on the surface 0.29 eV (31%) too low and the 3 recombinations 0.28 eV (22%) too high. In rev-vdW-DF2, 29 differences between them of over 0.2 eV (0.87 on average) were 58% off, and 86% had the right sign. So rev-vdW-DF2 missed our pass mark (0.2 eV and 25%, with differences under 50% off and 85% right in sign). RPBE met it. Trends between faces are barely tested. No measured case had a halogen, a precursor or a large ligand, or was on Mo or a silicide. That check is of clean faces. Among spectators only two values were checked, water's binding among O on Ru and CO's barrier to burning among O on Rh (with 0.44 of a layer, against the measured 0.5), and the mean absolute error was 0.18 eV (20% of the mean size) in rev-vdW-DF2, 0.33 (37%) in r²SCAN+rVV10, 0.18 (21%) in optB88-vdW and 0.27 (30%) in RPBE. These are too few for a pass."], "members": [{"member": "none", "rev-vdW-DF2": -0.99, "r²SCAN+rVV10": -1.11, "optB88-vdW": -0.94, "RPBE": -0.19}, {"member": "CN*, 6 in the cell, or 5.3 a nm²", "note": "Its own record lists doubts. ", "rev-vdW-DF2": 0.04, "r²SCAN+rVV10": -0.02, "optB88-vdW": 0.14, "RPBE": 0.96}, {"member": "NH*, 8 in the cell, or 7.1 a nm²", "note": "Its own record lists doubts. ", "r²SCAN+rVV10": -0.44, "optB88-vdW": -0.32, "RPBE": 0.54}, {"member": "F*, 12 in the cell, or 10.7 a nm²", "note": "Its own record lists doubts. ", "rev-vdW-DF2": -0.26, "optB88-vdW": -0.13}, {"member": "O*, 12 in the cell, or 10.7 a nm²", "note": "Its own record lists doubts. ", "r²SCAN+rVV10": 0.47, "optB88-vdW": 0.64, "RPBE": 1.6}, {"member": "NH*, 14 in the cell, or 12.5 a nm²", "note": "Its own record lists doubts. ", "rev-vdW-DF2": 0.51, "r²SCAN+rVV10": 0.46, "optB88-vdW": 0.65, "RPBE": 1.63}, {"member": "Si*, 19 in the cell, or 16.9 a nm²", "note": "Its own record lists doubts.", "rev-vdW-DF2": 1.31, "r²SCAN+rVV10": 1.3, "optB88-vdW": 1.2, "RPBE": 2.09}, {"member": "B*, 26 in the cell, or 23.2 a nm²", "rev-vdW-DF2": -0.33, "r²SCAN+rVV10": -0.1, "optB88-vdW": -0.42, "RPBE": 0.85}]}]}